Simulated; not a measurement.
{"formula": "RhAgZn4", "space_group": "C2/m", "property": "orbital make-up of the electronic states", "method": {"name": "r²SCAN, with Löwdin's projections of the states", "program": "our DFT code", "known_error": "In our tests on 61 crystals, our DFT code and VASP agreed within 0.05 eV on a centre and 1 point on a share nine times in ten, but another choice of orbitals often changes a share by 10 to 60% of itself, and typically moves a centre by 0.1 eV, or by 0.3 for an early metal's d and 0.7 for a metal's p."}, "notes": ["Our DFT code projects the states on free atoms' orbitals, made orthogonal by Löwdin's method, and our own script averages over energy, so counts and shares are approximate.", "A shell's centre is the mean energy of the middle 80% of its filled states, over all its element's atoms, and its marks are the means around their 10% and 90% points. Its count includes its share of the bonds, so a formally empty shell has one too.", "In our tests against measurement (in arXiv:1505.05245 and arXiv:2007.11150), r²SCAN put the d states of Zn and Cd 1.6 to 3.2 eV too high.", "Energies are from the Fermi level, and states are counted down to −12 eV, or −17 for Zn 3d. A shell may have gaps between its marks, so its centre is a mean and needn't be a level. Weight in a distant band can pull a mark far out, and the centre too.", "Densities of states are of both spins, and are converged to about 5%, except beside narrow peaks and in dips. Those at the Fermi level are averaged over about 0.1 eV, so beside a steep edge they take in its tail."], "caution": "Some of these results are doubtful; see the notes after them.", "structure": {"cell": {"a": 9.327, "b": 2.92, "c": 6.735, "beta": 111.1}, "sites": [["Rh", "2a", 0, 0, 0], ["Ag", "2c", 0, 0, 0.5], ["Zn", "4i", 0.3316, 0, 0.6811], ["Zn", "4i", 0.3352, 0, 0.1542]], "relaxed_in": "r²SCAN", "starting_structure": "a calculated one from the Alexandria database"}, "values": {"filled_shells": {"Rh 4d": {"electrons_per_atom": 8.8, "centre_eV": -2.34, "lower_mark_eV": -4.8, "upper_mark_eV": -0.9}, "Ag 4d": {"electrons_per_atom": 9.9, "centre_eV": -5.53, "lower_mark_eV": -7.1, "upper_mark_eV": -4.3}, "Zn 3d": {"electrons_per_atom": 10.0, "centre_eV": -7.66, "lower_mark_eV": -8.2, "upper_mark_eV": -7.0}}, "states_at_the_fermi_level_per_eV_per_atom": 0.29, "mean_states_per_eV_per_atom_in_ranges_from_the_fermi_level": {"−1.5 to 0 eV": 0.45, "−0.3 to 0 eV": 0.31, "0 to 0.3 eV": 0.3, "0 to 1.5 eV": 0.26}, "shares_at_the_fermi_level_percent": {"Rh 4d": 25, "Ag 4d": 2, "Zn 3d": 2, "the rest": 71}, "states_at_the_fermi_level_per_eV_per_atom_of_its_element": {"Rh 4d": 0.44, "Ag 4d": 0.035, "Zn 3d": 0.008}}, "ground_state": {"method": "r²SCAN", "program": "our DFT code", "energy_above_hull_meV_per_atom": 82, "magnetic_order": "none"}, "notes_on_the_results": {"notes": ["Within 1.5 eV of the Fermi level the density of states, per eV and atom and averaged over about 0.1 eV, is highest (0.71) at −1.10 eV. Within 1.5 eV of the Fermi level it is lowest (0.22) at +1.20 eV.", "The rest of the states lies in shells that aren't named, such as most elements' outer s, or in no orbital, as between the atoms. At the Fermi level it is so large that the named shells are a poor description. Most metals' empty p shells aren't projected on, so their neighbours' counts and shares take in part of that weight."]}, "run_times": {"this_property": ["Our DFT code, r²SCAN single point with density of states (6 atoms, 1,014 k-points, 6,336-point k-mesh for the density of states): 27 s on 16 vCPUs (AMD EPYC)."]}}